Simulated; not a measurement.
{"formula": "NaI3O8", "space_group": "P-4", "property": "point defect", "of": {"defect": "Cl on O's site", "site": ["O", "4h", 0.2682, 0.4272, 0.7873]}, "method": {"name": "r²SCAN supercell at one k-point, searched from several starting structures in PBEsol, corrected for its size, and set against HSE06's band edges", "program": "VASP 6.6.1, with our DFT code for the band edges and the permittivity, and pydefect 0.10.1 for the correction"}, "notes": ["The remaining notes are on the crystal's structure and ground state.", "The gap in r²SCAN is typically 20 to 30% too narrow, by our tests."], "caution": "Some of these results are doubtful; see the notes after them.", "values": {"host_band_gap_eV": 4.65, "stable_charges": [1, -1], "transition_levels": [{"charges": "+1/-1", "above_valence_band_eV": 2.69, "below_conduction_band_eV": 1.96}], "formation_energy_with_fermi_level_at_valence_band_top_eV": {"+1": -0.36, "0": 2.52, "-1": 5.01}, "formation_energy_with_fermi_level_in_mid_gap_eV": 1.96, "growth_for_these_energies": {"chemical_potentials_from_elements_at_0_K_eV": {"Cl": -1.2, "O": 0.0}, "in_equilibrium_with": ["Cl₂ gas at 1000 K and 1 bar", "solid NaIO₃ from the Materials Project"]}, "capture_of_a_carrier": {"charge_before": -1, "captures": "hole", "zero_phonon_line_eV": 2.49, "relaxation_energy_eV": 0.91, "mean_phonon_energy_meV": 46, "huang_rhys_factor": 19.9, "classical_barrier_to_nonradiative_capture_eV": 0.67, "emission_peak_if_radiative_eV": 1.57, "emission_width_at_300_K_eV": 0.57}}, "structure": {"cell": {"a": 8.15, "c": 5.766}, "sites": [["Na", "1a", 0, 0, 0], ["Na", "1c", 0.5, 0.5, 0], ["I", "2g", 0, 0.5, 0.1059], ["I", "4h", 0.23, 0.2482, 0.613], ["O", "4h", 0.0133, 0.2257, 0.6583], ["O", "4h", 0.0891, 0.7343, 0.1412], ["O", "4h", 0.1675, 0.4472, 0.3017], ["O", "4h", 0.2682, 0.4272, 0.7873]], "relaxed_in": "r²SCAN", "starting_structure": "a calculated one from the Materials Project"}, "ground_state": {"method": "r²SCAN", "program": "our DFT code", "energy_above_hull_meV_per_atom": 0, "magnetic_order": "none"}, "notes_on_the_results": {"notes": ["Charges from +1 to −1 were calculated, in a supercell of 48 atoms whose images lie 10.0 Å apart. There, at one mean-value k-point, away from Γ, VASP relaxed twelve defect structures with PBEsol, and then, with r²SCAN, the best at each charge that the defect held. A relaxation stops, often at its first step in the second functional, once it is predicted to gain under 4 meV more in the first or 8 meV in the second, and that gain is counted. One that runs out of steps may have up to 50 meV left. The size correction (after Kumagai and Oba) uses a static permittivity of 7.1 to 17.6 by axis. Of three sites it is on the one that is lowest at a charge of +1, by 0.68 and 0.71 eV in PBEsol. Its other charges were started only there, and on another site its levels may differ. Of the four sites that O has, only three were calculated.", "Aligned by the mean electrostatic potential, HSE06's valence-band top lies 0.65 eV below r²SCAN's, and its conduction-band bottom 0.29 eV above r²SCAN's, whose gap is 3.72 eV with the supercell's settings. These values leave out spin–orbit coupling, which narrows the ground state's gap by 0.09 eV. Unless it is said below, a deep level stays put while those edges move, so its depth changes by that edge's shift.", "The level (+1/−1) takes more than one electron at once (negative U), and there the charge 0 lies 0.20 eV higher.", "At a charge of +1, it has 1 I at 2.49 Å, 1 Na at 2.70 Å and 1 O at 3.03 Å, where O had 1 I at 1.80 Å, 1 Na at 2.33 Å and 1 O at 2.92 Å, and lies 0.4 Å off the site. At a charge of −1, it has 1 Na at 2.60 Å, 2 I at 2.82 to 2.94 Å and 3 O at 3.10 to 3.14 Å, where O had 2 I at 1.80 to 2.92 Å, 1 Na at 2.33 Å and 2 O at 2.92 to 3.08 Å, and lies 0.7 Å off the site, and one O atom has moved 0.9 Å off its site.", "By these energies the crystal can't form from I₂ and O₂ at 1000 K and 1 bar (−1.06 eV for I and −1.10 eV for O), so the growth that needs the least of those gases is taken, whether or not it is the best.", "At a charge of −1 the defect can capture a hole from the valence-band top, which frees 2.49 eV. The atoms then move, by 4.4 amu^½ Å in mass-weighted distance, and give 0.91 eV to phonons, so the emission peaks at 1.57 eV. Of that relaxation, 0.31 eV is the correction for the cell's size, mostly for the ions' polarisation beyond it. The motion and its forces are only those within the cell. By the forces that set off that motion, the phonons' mean energy is 46 meV, and so the Huang–Rhys factor is 20. That makes the band 0.48 eV wide at half its height in the cold, and 0.57 eV at 300 K. The two states' parabolas cross 0.67 eV up, which is the classical barrier to capture without light. Any error in HSE06's gap passes into these energies. This capture is at the level (0/−1), 2.49 eV above the valence-band top and 2.16 eV below the conduction-band bottom. That isn't among the levels above, since the state at a charge of 0 misses being stable by 0.20 eV where it comes nearest. In that state, with one unpaired electron and 66% of the atoms' spin on one I and one O, it has 1 Na at 2.61 Å, 2 I at 2.77 to 2.97 Å and 2 O at 3.15 to 3.18 Å, where O had 2 I at 1.80 to 2.92 Å, 1 Na at 2.33 Å and 2 O at 2.92 to 3.08 Å, and lies 0.6 Å off the site. Stiff modes rule the phonons' mean energy, so the Huang–Rhys factor is a lower bound. The hole is taken from its band's edge, though by this method it first traps itself in this crystal, by 0.60 eV, which would lower the zero-phonon line by as much. In our tests in GaN, this method's emission peaks were 0.15 to 0.9 eV too low.", "With the Fermi level less than 0.36 eV above the valence-band top its energy is below zero, so it would form until it had pushed the Fermi level back.", "Only the nearest neighbours are listed, so longer bonds may be left out. HSE06 often makes so wide a gap too narrow, by a few tenths of an eV or, in the widest, by over 2 eV, so levels may lie further from one edge or both than is given, and one just inside the true gap may be missed. The edges' error also passes into the formation energies of charged states, and of those with a shallow or localised carrier."], "on_the_method": {"known_error": "Twenty donors' levels were 0.15 eV from measured ones on average, but the seven deeper than 0.1 eV were 0.4 off and the worst 1.4; formation energies were 0.5 eV off for Schottky and Frenkel pairs, nearly all in halides, and a like calculation of neutral oxygen vacancies was 0.8 eV off."}}, "run_times": {"this_property": ["Our DFT code, r²SCAN single point (24 atoms, 24 k-points): 20 s on 4 vCPUs (Intel Xeon).", "Our DFT code, HSE06 single point with band energies (24 atoms, 16 k-points, bands at 2 k-points): 1.9 min on 16 vCPUs (AMD EPYC).", "Our DFT code, r²SCAN single point with band energies (24 atoms, 54 k-points, bands at 4 k-points): 25 s on 4 vCPUs (AMD EPYC).", "Our DFT code, r²SCAN DFPT Γ-point phonons, permittivity and Born charges with their ground state (24 atoms, 24 k-points, 96-point k-mesh for the field's response in a reduced basis): 22 min on 16 vCPUs (Intel Xeon).", "pydefect, finite-size charge corrections, 12 runs: 1 to 3 s each on 4 vCPUs, summing to 23 s.", "Its runs, timed or not, include those on the perfect crystal, and any on an element, but not those behind its hull of competing phases."]}}